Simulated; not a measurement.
{"formula": "C11H11CuN3O8", "space_group": "P-1", "property": "band gap", "method": {"name": "HSE06, without phonons or spin–orbit coupling", "program": "dft", "known_error": "In our tests on nine magnetic oxides of copper, HSE06's gap was always wider than the measured one, by 1.4 eV on average."}, "notes": ["Excitations within a partly filled d shell can absorb light far below this gap.", "Coordinates of k are in the reciprocal axes of the conventional cell.", "The remaining notes are on the crystal's structure and ground state.", "r²SCAN binds monovalent Cu in oxides too weakly against divalent Cu and the metal, by about 0.1 eV for each Cu atom in our test against measurement. So it makes Cu₂O unstable against CuO and Cu, though the real one is stable.", "r²SCAN+rVV10 can choose the wrong magnetic order, or give one to a crystal that really has none."], "caution": "The crystal's structure or ground state is in some doubt; see the notes after the results.", "values": {"band_gap_eV": 3.0, "gap_type": "indirect", "valence_top_at": "zone-boundary point k = (0, 0.5, 0)", "conduction_bottom_at": "zone-boundary point k = (0.5, 0, 0)", "least_direct_gap_eV": 3.1, "least_direct_gap_at": "Γ", "sizes_of_the_largest_moments_within_atomic_spheres_μB": {"Cu": 0.77}}, "structure": {"cell": {"a": 6.844, "b": 8.947, "c": 11.548, "alpha": 67.3, "beta": 88.23, "gamma": 82.52}, "sites": [["Cu", "2i", 0.2434, 0.2532, 0.2535], ["C", "2i", 0.0159, 0.2481, 0.4653], ["C", "2i", 0.0881, 0.8309, 0.6067], ["C", "2i", 0.2015, 0.8533, 0.0724], ["C", "2i", 0.2106, 0.9585, 0.1338], ["C", "2i", 0.2401, 0.8939, 0.9442], ["C", "2i", 0.2564, 0.1127, 0.0599], ["C", "2i", 0.2879, 0.0471, 0.8716], ["C", "2i", 0.2929, 0.1558, 0.9309], ["C", "2i", 0.3125, 0.3644, 0.9825], ["C", "2i", 0.3319, 0.358, 0.4498], ["C", "2i", 0.4713, 0.4196, 0.3418], ["O", "2i", 0.0079, 0.8365, 0.7062], ["O", "2i", 0.1026, 0.6587, 0.2558], ["O", "2i", 0.1202, 0.6037, 0.0889], ["O", "2i", 0.2132, 0.2552, 0.4221], ["O", "2i", 0.2456, 0.8842, 0.5654], ["O", "2i", 0.404, 0.4962, 0.6487], ["O", "2i", 0.4501, 0.0083, 0.3468], ["O", "2i", 0.4509, 0.3861, 0.2452], ["N", "2i", 0.1386, 0.6948, 0.1438], ["N", "2i", 0.2709, 0.2472, 0.0889], ["N", "2i", 0.3276, 0.3152, 0.886], ["H", "2i", 0.0154, 0.1762, 0.5663], ["H", "2i", 0.0612, 0.6286, 0.5561], ["H", "2i", 0.179, 0.9229, 0.2322], ["H", "2i", 0.2267, 0.8065, 0.9022], ["H", "2i", 0.2407, 0.4626, 0.4581], ["H", "2i", 0.3212, 0.0802, 0.7733], ["H", "2i", 0.3292, 0.487, 0.9721], ["H", "2i", 0.3505, 0.3901, 0.792], ["H", "2i", 0.3787, 0.9565, 0.4236], ["H", "2i", 0.4138, 0.2891, 0.5379], ["H", "2i", 0.4347, 0.9565, 0.6275]], "relaxed_in": "r²SCAN+rVV10", "starting_structure": "a measured one from the Crystallography Open Database"}, "ground_state": {"method": "r²SCAN+rVV10", "program": "dft", "energy_above_hull_meV_per_atom": 289, "band_gap_eV": 1.91, "magnetic_order": "antiferromagnetic", "kind_of_order_is_decided_in_this_method": false}, "notes_on_the_results": {"notes": ["The remaining notes are on the crystal's structure and ground state.", "Its volume ends 7% smaller than in the measured structure from which it began. The calculation leaves out thermal and zero-point expansion.", "The magnetic order is undecided, since the lowest states are too close to rank with confidence."]}, "run_times": {"this_property": ["HSE06 single point with band energies (68 atoms, 18 k-points, bands at 6 k-points, spin-polarised): 2.3 min on 32 vCPUs (Intel Xeon)."]}}